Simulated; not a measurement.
{"formula": "LaYSe2", "space_group": "R3m", "property": "plasma frequency and Fermi velocity", "method": {"name": "r²SCAN+rVV10", "program": "The DFT code and BoltzTraP2 26.3.1", "known_error": "In our tests on 28 metals, its plasma frequencies missed the measured ones by 13% in the median and were mostly too high, most of all in the magnets Fe and FeSn, at 1.7 and 2.6 times the measured."}, "notes": ["BoltzTraP2 interpolated the bands from 213 irreducible k-points. The sums over the Fermi surface are at 300 K, without spin–orbit coupling. The plasma frequency is Drude's, unscreened. All electrons are taken to have one mean free path λ, which isn't calculated. Correlations that make electrons heavier are left out."], "structure": {"cell": {"a": 4.078, "c": 21.791}, "sites": [["La", "3a", 0, 0, 0], ["Y", "3a", 0, 0, 0.1762], ["Se", "3a", 0, 0, 0.5805], ["Se", "3a", 0, 0, 0.7619]], "relaxed_in": "r²SCAN+rVV10", "starting_structure": "a calculated one from the Alexandria database"}, "values": {"plasma_frequency_eV": 2.07, "rms_fermi_velocity_1e5_m_per_s": 4.09, "resistivity_times_mean_free_path_1e-16_ohm_m2": 48.3, "lowest_plasma_frequency_eV": 1.65, "highest_plasma_frequency_eV": 2.26, "resistivity_times_mean_free_path_along_best_axis_1e-16_ohm_m2": 42.1, "resistivity_times_mean_free_path_along_worst_axis_1e-16_ohm_m2": 68.1}, "ground_state": {"method": "r²SCAN+rVV10", "program": "dft", "energy_above_hull_meV_per_atom": 34, "magnetic_order": "none"}, "notes_on_the_results": {"notes": ["The plasma frequency is 2.26 eV in the ab plane and 1.65 along c, with a root mean square of 2.07. On their own k-mesh, these sums have 0.26 states per eV and atom at the Fermi level.", "The resistivity times λ is 42.1 × 10⁻¹⁶ Ω m² in the ab plane and 68.1 along c, with a harmonic mean of 48.3.", "The remaining notes are on the crystal's structure and ground state.", "The crystal lies 34 meV per atom above another structure of this formula, one built by analogy with a form of LaErSe₂, in space group R-3m."]}, "run_times": {"this_property": ["r²SCAN+rVV10 single point with band energies, 2 runs (4 atoms, 500 k-points): 19 s (bands at 213 k-points) and 23 s (bands at 98 k-points) on 4 vCPUs (Intel Xeon).", "r²SCAN+rVV10 single point with band energies (4 atoms, 500 k-points, bands at 320 k-points): 8 s on 16 vCPUs (AMD EPYC).", "BoltzTraP2, band interpolation and Boltzmann transport, 2 runs (4 atoms, 3 bands): 2 s (98 irreducible k-points) and 3 s (213 irreducible k-points) on 4 vCPUs (AMD EPYC).", "Together these used 5.3 vCPU-minutes."]}}